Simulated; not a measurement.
{"formula": "Y2O3", "space_group": "Ia-3", "property": "a dopant's or impurity's charge states, levels and formation energy", "of": {"defect": "Ir on Y's site", "site": ["Y", "8a", 0, 0, 0]}, "series": ["Guests on Y's site in Y2O3 (Ia-3)", "Ir on Y's site in different crystals"], "results": {"r²SCAN": {"method": {"name": "r²SCAN supercell at one k-point, searched from several starting structures in PBEsol, corrected for its size, and set against HSE06's band edges, with the energies of the states that are stable or nearly so from a larger supercell of 160 atoms", "program": "VASP 6.6.1 for the supercells and the alignment of the band edges, and our DFT code for the host's permittivities, gap in HSE06 and competing phases, with our own scripts for the search, the relaxations and the size correction", "known_error": "As it's run here, against 33 measured levels of 4d and 5d metals on a site (21 in Si or Ge), this method was 0.18 eV off on average, or 14% of the gap (35% at worst), and mostly too high, where guessing mid-gap is 26% off. Any that it didn't find in the gap (5) count as at its edge. That passed our mark. The tests of the method as it's run here weren't blind: the calculation, and our rules for which values count, were refined after results on those cases had been seen, though nothing was fitted to them. Formation energies were checked only for 8 interstitial 3d metals in Si, and were 0.43 eV (16%) from measured ones on average, and mostly too low.", "formation_energies": "They are VASP's, all lowered by 0.07 eV, which is our DFT code's difference from it on single points at a charge of 0, each with its own elements. That is because VASP's PAW files here are lighter. At a charge of +3 the shifted energy still lies about 0.28 eV above our DFT code's."}, "values": {"host_band_gap_in_HSE06_eV": 5.65, "stable_charges": null, "transition_levels": [{"charges": "+3/+2", "above_valence_band_eV": 1.03, "below_conduction_band_eV": 4.62}, {"charges": "+2/+1", "above_valence_band_eV": 1.83, "below_conduction_band_eV": 3.83}, {"charges": "+1/0", "above_valence_band_eV": 2.6, "below_conduction_band_eV": 3.05}, {"charges": "0/-2", "above_valence_band_eV": null, "below_conduction_band_eV": null}, {"charges": "-2/-3", "above_valence_band_eV": null, "below_conduction_band_eV": null}, {"charges": "-3/-4", "above_valence_band_eV": 5.13, "below_conduction_band_eV": 0.53}], "formation_energy_with_fermi_level_at_valence_band_top_eV": {"+3": -3.81, "+2": -2.78, "+1": -0.96, "0": 1.64, "-1": 6.14, "-2": null, "-3": 14.84, "-4": 19.97}, "formation_energy_with_fermi_level_in_mid_gap_eV": 1.64, "growth_for_these_energies": {"favours_the_defect": "most", "chemical_potentials_from_elements_at_0_K_eV": {"Ir": 0.0, "Y": -7.44}, "in_equilibrium_with": ["elemental Ir", "solid Y₂Ir₂O₇ from the Materials Project"]}, "unpaired_electrons": {"+3": 3, "+2": 2, "+1": 1, "0": 0, "-2": 0, "-3": 1, "-4": 0}, "capture_of_a_carrier": {"charge_before": 1, "captures": "electron", "zero_phonon_line_eV": 3.05, "relaxation_energy_eV": 0.85, "mean_phonon_energy_meV": 68, "huang_rhys_factor": 12.3, "classical_barrier_to_nonradiative_capture_eV": 1.44, "emission_peak_if_radiative_eV": 2.21, "emission_width_at_300_K_eV": 0.61}}, "bader_charges": {"method": "Bader's partition of r²SCAN's density in our DFT code, on VASP's structures and spins, in units of e. They are usually much smaller than formal charges.", "by_the_cell's_charge": {"+3": {"guest": 2.27, "atom_that_it_replaces": 2.22, "nearest_neighbours": [{"element": "O", "count": 6, "mean_charge": -1.18, "in_the_perfect_crystal": -1.47}]}, "+2": {"guest": 2.02, "atom_that_it_replaces": 2.22, "nearest_neighbours": [{"element": "O", "count": 6, "mean_charge": -1.24, "in_the_perfect_crystal": -1.47}]}, "+1": {"guest": 1.73, "atom_that_it_replaces": 2.22, "nearest_neighbours": [{"element": "O", "count": 6, "mean_charge": -1.29, "in_the_perfect_crystal": -1.47}]}, "0": {"guest": 1.36, "atom_that_it_replaces": 2.22, "nearest_neighbours": [{"element": "O", "count": 6, "mean_charge": -1.34, "in_the_perfect_crystal": -1.47}]}, "−3": {"guest": -0.13, "atom_that_it_replaces": 2.22, "nearest_neighbours": [{"element": "O", "count": 2, "mean_charge": -1.33, "in_the_perfect_crystal": -1.47}]}, "−4": {"guest": -0.58, "atom_that_it_replaces": 2.22, "nearest_neighbours": [{"element": "O", "count": 2, "mean_charge": -1.36, "in_the_perfect_crystal": -1.47}]}}}, "second_code": {"method": "Our DFT code repeated the stable states in r²SCAN as single points on VASP's structures and spins, with its own PAW files and its own energies of the elements. It then searched each for a lower electronic state, with the spin free and the atoms held. The structures, the band edges, any change in a larger supercell and any hydrogen-like estimate are taken from the first calculation, so those aren't checked.", "levels_above_valence_band": {"(+3/+2)": {"VASP_eV": 1.03, "dft_eV": 1.13, "difference_as_percent_of_the_gap": 1.7}, "(+2/+1)": {"VASP_eV": 1.83, "dft_eV": 1.92, "difference_as_percent_of_the_gap": 1.6}, "(+1/0)": {"VASP_eV": 2.6, "dft_eV": 2.69, "difference_as_percent_of_the_gap": 1.6}, "(−3/−4)": {"VASP_eV": 5.13, "dft_eV": 5.15, "difference_as_percent_of_the_gap": 0.3}}, "formation_energy_from_the_elements_in_mid_gap": {"VASP_eV": 9.15, "dft_eV": 9.09, "difference_as_percent": -0.8}, "search_by_charge": {"+3": "It found no state more than 0.05 eV lower.", "+2": "It found no state more than 0.05 eV lower.", "+1": "It found no state more than 0.05 eV lower.", "0": "It found no state more than 0.05 eV lower.", "−3": "It found no state more than 0.05 eV lower.", "−4": "It found no state more than 0.05 eV lower."}}, "g0w0": {"method": "Our DFT code ran G₀W₀ from r²SCAN, without spin–orbit coupling, on the host's own cell, with a k-mesh of 2×2×2, and on the defect's closed shells, with the supercell's 80 sites and one k-point. A closed shell's quasiparticle gives the level with the atoms held, and our own code corrects that for the cell's size, taking its charge as a point. VASP's energy of the relaxation that follows is added where an electron leaves, and subtracted where one arrives. A level that takes several electrons at once is the mean of its steps. These levels weren't converged in the cell's size or checked against measurements, and a d or f level can depend strongly on the functional from which G₀W₀ starts.", "host's_gap_eV": 6.19, "levels": {"(+1/0)": {"r²SCAN's_level_as_percent_of_HSE06's_gap": 46, "G₀W₀'s_level_above_its_valence_band_eV": 2.83, "as_percent_of_its_gap": 46, "steps": [{"from_charge": 0, "to_charge": 1, "G₀W₀'s_level_with_the_atoms_held_eV": 2.02, "r²SCAN's_relaxation_energy_eV": 0.78, "change_in_a_larger_supercell_eV": 0.03}]}, "(−3/−4)": {"r²SCAN's_level_as_percent_of_HSE06's_gap": 91, "G₀W₀'s_level_above_its_valence_band_eV": 5.53, "as_percent_of_its_gap": 89, "steps": [{"from_charge": -4, "to_charge": -3, "G₀W₀'s_level_with_the_atoms_held_eV": 4.57, "change_in_a_larger_supercell_eV": 0.03}]}}}}, "HSE06": {"method": {"name": "HSE06 supercell at one k-point, with the atoms relaxed from where r²SCAN left them after a search in PBEsol, and corrected for its size, with r²SCAN's changes of energy in a larger supercell of 160 atoms", "program": "Our DFT code, after the semilocal runs in VASP 6.6.1, with our own scripts for the search, the relaxations and the size correction", "known_error": "As it's run here, against 33 measured levels of 4d and 5d metals on a site (21 in Si or Ge), this method was 0.12 eV off on average, or 10% of the gap (32% at worst), and mostly too high, where guessing mid-gap is 26% off. Any that it didn't find in the gap (6) count as at its edge. That passed our mark. The tests of the method as it's run here weren't blind: the calculation, and our rules for which values count, were refined after results on those cases had been seen, though nothing was fitted to them."}, "values": {"host_band_gap_eV": 5.65, "stable_charges": null, "transition_levels": [{"charges": "+3/+2", "above_valence_band_eV": 0.82, "below_conduction_band_eV": 4.84}, {"charges": "+2/+1", "above_valence_band_eV": 1.64, "below_conduction_band_eV": 4.01}, {"charges": "+1/0", "above_valence_band_eV": 2.58, "below_conduction_band_eV": 3.08}, {"charges": "0/-3", "above_valence_band_eV": null, "below_conduction_band_eV": null}, {"charges": "-3/-4", "above_valence_band_eV": 5.22, "below_conduction_band_eV": 0.44}], "capture_of_a_carrier": {"charge_before": 1, "captures": "electron", "zero_phonon_line_eV": 3.08, "relaxation_energy_eV": 0.99, "mean_phonon_energy_meV": 70, "huang_rhys_factor": 14.2, "classical_barrier_to_nonradiative_capture_eV": 1.09, "emission_peak_if_radiative_eV": 2.08, "emission_width_at_300_K_eV": 0.66}}}, "DD-RSH-CAM": {"method": {"name": "DD-RSH-CAM supercell at one k-point, with the atoms relaxed from where r²SCAN left them after a search in PBEsol, and also from where the other hybrid did, and corrected for its size, with r²SCAN's changes of energy in a larger supercell of 160 atoms", "program": "Our DFT code, after the semilocal runs in VASP 6.6.1, with our own scripts for the search, the relaxations and the size correction", "known_error": "As it's run here, against 31 measured levels of 4d and 5d metals on a site (21 in Si or Ge), this method was 0.17 eV off on average, or 13% of the gap (32% at worst), and mostly too high, where guessing mid-gap is 25% off. Any that it didn't find in the gap (6) count as at its edge. That passed our mark. It gave no value for 2 more. The tests of the method as it's run here weren't blind: the calculation, and our rules for which values count, were refined after results on those cases had been seen, though nothing was fitted to them."}, "values": {"host_band_gap_eV": 7.08, "stable_charges": null, "transition_levels": [{"charges": "+3/+2", "above_valence_band_eV": 1.56, "below_conduction_band_eV": 5.52}, {"charges": "+2/+1", "above_valence_band_eV": 2.47, "below_conduction_band_eV": 4.61}, {"charges": "+1/0", "above_valence_band_eV": 3.44, "below_conduction_band_eV": 3.64}, {"charges": "0/-1", "above_valence_band_eV": 5.38, "below_conduction_band_eV": 1.7}, {"charges": "-1/-3", "above_valence_band_eV": null, "below_conduction_band_eV": null}, {"charges": "-3/-4", "above_valence_band_eV": 6.45, "below_conduction_band_eV": 0.63}], "capture_of_a_carrier": {"charge_before": 1, "captures": "electron", "zero_phonon_line_eV": 3.64, "relaxation_energy_eV": 1.06, "mean_phonon_energy_meV": 72, "huang_rhys_factor": 14.8, "classical_barrier_to_nonradiative_capture_eV": 1.57, "emission_peak_if_radiative_eV": 2.58, "emission_width_at_300_K_eV": 0.69}}}}, "formation_energy_from_the_elements_in_mid_gap": {"about": "The guest comes from its element at 0 K, and any atom that it replaces returns to its own, so no compound limits their chemical potentials. The Fermi level is in the middle of HSE06's gap, and each method has its own lowest charge there. The elements have r²SCAN's structures and magnetic orders in each method, but for weak moments and moves worth under 0.05 eV, and any change that r²SCAN found in a larger supercell is added in each. Unless it's noted otherwise, the r²SCAN and rev-vdW-DF2 values are VASP's, shifted by our DFT code's difference from it on single points in r²SCAN. The HSE06 value comes from the same code and supercells as its levels, with no dispersion forces. The rev-vdW-DF2 value comes from single points in VASP on r²SCAN's structures and spins, at each charge within 0.5 eV of the lowest in r²SCAN. HSE06's and rev-vdW-DF2's formation energies haven't been checked against measurements.", "r²SCAN": {"program": "VASP, shifted towards our DFT code", "charge": 0, "energy_eV": 9.09}, "HSE06": {"no_value": "It isn't settled in this method."}, "rev-vdW-DF2": {"program": "VASP, shifted towards our DFT code", "charge": 0, "energy_eV": 8.97}, "agreement": {"on_the_sign": "they agree", "spread_eV": 0.12, "spread_as_percent_of_the_mean_size": 1}}, "explaining_quantities": {"about": "These are for the first supercell, and the charges that came out stable, except those whose energy is only an estimate. Each functional relaxes from the last one's structure, and stops once it's predicted to gain under 8 meV more (16 in r²SCAN, after its first step), so distances may be a few hundredths of an Å off its own minimum, or still the last one's. One k-point can split bonds that should be equal, by as much as 6% for a soft centre in a narrow gap, and so a splitting of that size doesn't show a real distortion. A guest's move off its site may be false too. Orbitals are Kohn–Sham ones at the supercell's one k-point, which misses the band edges, and count from that functional's own valence-band top with no correction for the cell's charge, so they aren't transition levels. The nearest atoms needn't all be bonded.", "host_band_edges_on_r²SCAN's_structure_with_the_mean_potentials_aligned": {"r²SCAN": {"valence_band_top_eV": 0.0, "conduction_band_bottom_eV": 4.67}, "HSE06": {"valence_band_top_eV": -0.74, "conduction_band_bottom_eV": 4.92}}, "host_static_permittivity_in_r²SCAN_principal_values": [12.8, 12.8, 12.8], "r²SCAN": {"moments_and_shares": "within VASP's atomic spheres", "nearest_atoms_of_the_replaced_atom_Å": {"O": [2.28, 2.28, 2.28, 2.28, 2.28, 2.28]}, "by_charge": {"+3": {"is_settled": false, "nearest_atoms_Å": {"O": [1.97, 1.97, 1.97, 1.97, 1.97, 1.97]}, "guest_off_its_site_Å": 0.0, "largest_move_of_a_host_atom_Å": 0.34, "the_cell's_moment_μB": 3, "moment_on_the_guest_μB": 1.64, "highest_filled_orbital": {"eV": -0.11, "percent_on_the_guest": 3}, "lowest_empty_orbital": {"eV": 0.91, "percent_on_the_guest": 56}}, "+2": {"is_settled": false, "no_atom_moved_in_this_functional": true, "nearest_atoms_Å": {"O": [2.03, 2.03, 2.03, 2.03, 2.03, 2.03]}, "guest_off_its_site_Å": 0.0, "largest_move_of_a_host_atom_Å": 0.28, "the_cell's_moment_μB": 2, "moment_on_the_guest_μB": 1.27, "highest_filled_orbital": {"eV": 0.9, "percent_on_the_guest": 58}, "lowest_empty_orbital": {"eV": 1.4, "percent_on_the_guest": 64}}, "+1": {"is_settled": false, "nearest_atoms_Å": {"O": [2.07, 2.07, 2.09, 2.09, 2.1, 2.1]}, "guest_off_its_site_Å": 0.0, "largest_move_of_a_host_atom_Å": 0.23, "the_cell's_moment_μB": 1, "moment_on_the_guest_μB": 0.72, "highest_filled_orbital": {"eV": 1.52, "percent_on_the_guest": 67}, "lowest_empty_orbital": {"eV": 1.97, "percent_on_the_guest": 71}}, "0": {"is_settled": false, "no_atom_moved_in_this_functional": true, "nearest_atoms_Å": {"O": [2.15, 2.15, 2.15, 2.15, 2.16, 2.16]}, "guest_off_its_site_Å": 0.0, "largest_move_of_a_host_atom_Å": 0.14, "the_cell's_moment_μB": 0, "highest_filled_orbital": {"eV": 2.02, "percent_on_the_guest": 73}, "lowest_empty_orbital": {"eV": 4.62, "percent_on_the_guest": 58}}, "-3": {"is_settled": false, "nearest_atoms_Å": {"O": [2.95], "Y": [2.84, 2.99, 3.03]}, "guest_off_its_site_Å": 1.3, "largest_move_of_a_host_atom_Å": 0.51, "the_cell's_moment_μB": 1, "moment_on_the_guest_μB": 0.85, "highest_filled_orbital": {"eV": 2.64, "percent_on_the_guest": 77}, "lowest_empty_orbital": {"eV": 3.83, "percent_on_the_guest": 80}}, "-4": {"is_settled": false, "nearest_atoms_Å": {"O": [2.1, 2.89], "Y": [2.76, 2.84, 2.93]}, "guest_off_its_site_Å": 1.4, "largest_move_of_a_host_atom_Å": 0.51, "the_cell's_moment_μB": 0, "highest_filled_orbital": {"eV": 3.34, "percent_on_the_guest": 81}, "lowest_empty_orbital": {"eV": 5.1, "percent_on_the_guest": 3}}}}, "HSE06": {"moments_and_shares": "Hirshfeld's and Voronoi's, in our DFT code", "nearest_atoms_of_the_replaced_atom_Å": {"O": [2.28, 2.28, 2.28, 2.28, 2.28, 2.28]}, "by_charge": {"+3": {"is_settled": false, "nearest_atoms_Å": {"O": [1.94, 1.94, 1.94, 1.94, 1.94, 1.94]}, "guest_off_its_site_Å": 0.0, "largest_move_of_a_host_atom_Å": 0.38, "the_cell's_moment_μB": 3, "moment_on_the_guest_μB": 1.71, "highest_filled_orbital": {"eV": -0.12, "percent_on_the_guest": 1}, "lowest_empty_orbital": {"eV": 2.07, "percent_on_the_guest": 52}}, "+2": {"is_settled": false, "nearest_atoms_Å": {"O": [2.0, 2.0, 2.0, 2.0, 2.0, 2.0]}, "guest_off_its_site_Å": 0.0, "largest_move_of_a_host_atom_Å": 0.31, "the_cell's_moment_μB": 2, "moment_on_the_guest_μB": 1.31, "highest_filled_orbital": {"eV": 0.85, "percent_on_the_guest": 47}, "lowest_empty_orbital": {"eV": 2.69, "percent_on_the_guest": 58}}, "+1": {"is_settled": false, "nearest_atoms_Å": {"O": [2.04, 2.04, 2.11, 2.11]}, "guest_off_its_site_Å": 0.0, "largest_move_of_a_host_atom_Å": 0.26, "the_cell's_moment_μB": 1, "moment_on_the_guest_μB": 0.74, "highest_filled_orbital": {"eV": 1.4, "percent_on_the_guest": 56}, "lowest_empty_orbital": {"eV": 3.43, "percent_on_the_guest": 65}}, "0": {"is_settled": false, "no_atom_moved_in_this_functional": true, "nearest_atoms_Å": {"O": [2.15, 2.15, 2.15, 2.15, 2.16, 2.16]}, "guest_off_its_site_Å": 0.0, "largest_move_of_a_host_atom_Å": 0.14, "the_cell's_moment_μB": 0, "highest_filled_orbital": {"eV": 1.89, "percent_on_the_guest": 64}, "lowest_empty_orbital": {"eV": 5.88, "percent_on_the_guest": 38}}, "-3": {"is_settled": false, "nearest_atoms_Å": {"O": [2.0, 2.95], "Y": [2.83, 2.96, 3.03]}, "guest_off_its_site_Å": 1.32, "largest_move_of_a_host_atom_Å": 0.52, "the_cell's_moment_μB": 1, "moment_on_the_guest_μB": 0.85, "highest_filled_orbital": {"eV": 2.79, "percent_on_the_guest": 68}, "lowest_empty_orbital": {"eV": 5.38, "percent_on_the_guest": 70}}, "-4": {"is_settled": false, "nearest_atoms_Å": {"O": [2.08, 2.89], "Y": [2.74, 2.83, 2.93]}, "guest_off_its_site_Å": 1.42, "largest_move_of_a_host_atom_Å": 0.52, "the_cell's_moment_μB": 0, "highest_filled_orbital": {"eV": 3.5, "percent_on_the_guest": 74}, "lowest_empty_orbital": {"eV": 6.12, "percent_on_the_guest": 2}}}}, "DD-RSH-CAM": {"moments_and_shares": "Hirshfeld's and Voronoi's, in our DFT code", "nearest_atoms_of_the_replaced_atom_Å": {"O": [2.28, 2.28, 2.28, 2.28, 2.28, 2.28]}, "by_charge": {"+3": {"is_settled": false, "nearest_atoms_Å": {"O": [1.93, 1.93, 1.93, 1.93, 1.93, 1.93]}, "guest_off_its_site_Å": 0.0, "largest_move_of_a_host_atom_Å": 0.39, "the_cell's_moment_μB": 3, "moment_on_the_guest_μB": 1.87, "highest_filled_orbital": {"eV": -0.13, "percent_on_the_guest": 0}, "lowest_empty_orbital": {"eV": 3.68, "percent_on_the_guest": 55}}, "+2": {"is_settled": false, "guest_off_its_site_Å": 0.0, "largest_move_of_a_host_atom_Å": 0.31, "the_cell's_moment_μB": 2, "moment_on_the_guest_μB": 1.44, "highest_filled_orbital": {"eV": 0.75, "percent_on_the_guest": 44}, "lowest_empty_orbital": {"eV": 4.5, "percent_on_the_guest": 62}}, "+1": {"is_settled": false, "nearest_atoms_Å": {"O": [2.03, 2.03, 2.04, 2.04, 2.12, 2.11]}, "guest_off_its_site_Å": 0.0, "largest_move_of_a_host_atom_Å": 0.26, "the_cell's_moment_μB": 1, "moment_on_the_guest_μB": 0.8, "highest_filled_orbital": {"eV": 1.23, "percent_on_the_guest": 54}, "lowest_empty_orbital": {"eV": 5.29, "percent_on_the_guest": 67}}, "0": {"is_settled": false, "nearest_atoms_Å": {"O": [2.14, 2.14, 2.14, 2.14, 2.15, 2.15]}, "guest_off_its_site_Å": 0.0, "largest_move_of_a_host_atom_Å": 0.15, "the_cell's_moment_μB": 0, "highest_filled_orbital": {"eV": 1.74, "percent_on_the_guest": 62}, "lowest_empty_orbital": {"eV": 7.37, "percent_on_the_guest": 1}}, "-1": {"is_settled": false, "nearest_atoms_Å": {"O": [2.18, 2.18, 2.19, 2.19, 2.62, 2.62]}, "guest_off_its_site_Å": 0.0, "largest_move_of_a_host_atom_Å": 0.34, "the_cell's_moment_μB": 1, "moment_on_the_guest_μB": 0.84, "highest_filled_orbital": {"eV": 2.47, "percent_on_the_guest": 58}, "lowest_empty_orbital": {"eV": 7.41, "percent_on_the_guest": 10}}, "-3": {"is_settled": false, "nearest_atoms_Å": {"O": [2.0, 2.95], "Y": [2.84, 2.95, 3.04]}, "guest_off_its_site_Å": 1.32, "largest_move_of_a_host_atom_Å": 0.55, "the_cell's_moment_μB": 1, "moment_on_the_guest_μB": 0.9, "highest_filled_orbital": {"eV": 3.04, "percent_on_the_guest": 63}, "lowest_empty_orbital": {"eV": 7.5, "percent_on_the_guest": 66}}, "-4": {"is_settled": false, "nearest_atoms_Å": {"O": [2.09, 2.91], "Y": [2.73, 2.82, 2.93]}, "guest_off_its_site_Å": 1.43, "largest_move_of_a_host_atom_Å": 0.55, "the_cell's_moment_μB": 0, "highest_filled_orbital": {"eV": 3.75, "percent_on_the_guest": 72}, "lowest_empty_orbital": {"eV": 7.59, "percent_on_the_guest": 2}}}}}, "structure": {"host": {"relaxed_in": "r²SCAN", "relaxed_by": "our DFT code", "cell": {"a": 10.609}, "sites": [["Y", "8a", 0, 0, 0], ["Y", "24d", 0.2826, 0, 0.25], ["O", "48e", 0.0983, 0.1408, 0.6299]], "starting_structure": "a measured one from the Crystallography Open Database"}, "defect_in_r²SCAN": {"supercell_vectors_Å": [[0.0, 0.0, -10.609], [0.0, 10.609, 0.0], [10.609, 0.0, 0.0]], "the_16_nearest_atoms_from_the_guest_by_charge_Å": {"+3, not settled": [["O", -1.24, 0.78, -1.31], ["O", 1.24, -0.78, 1.31], ["O", -1.31, -1.25, 0.79], ["O", 1.31, 1.25, -0.79], ["O", 0.79, -1.31, -1.25], ["O", -0.79, 1.31, 1.25], ["Y", 2.3, 0.02, -2.67], ["Y", 2.67, -2.3, -0.02], ["Y", -2.3, -0.02, 2.67], ["Y", -2.67, 2.3, 0.02], ["Y", -0.02, 2.67, -2.3], ["Y", 0.02, -2.67, 2.3], ["Y", -2.67, -3.02, -0.06], ["Y", -0.06, -2.67, -3.02], ["Y", 0.06, 2.67, 3.02], ["Y", -3.02, -0.06, -2.67]], "+2, not settled": [["O", -0.84, 1.34, 1.27], ["O", 0.84, -1.34, -1.27], ["O", 1.27, -0.85, 1.34], ["O", -1.34, -1.27, 0.84], ["O", 1.34, 1.27, -0.85], ["O", -1.27, 0.85, -1.34], ["Y", 2.65, -2.28, -0.02], ["Y", -2.65, 2.28, 0.02], ["Y", 0.02, -2.65, 2.28], ["Y", -2.28, -0.02, 2.65], ["Y", 2.28, 0.02, -2.66], ["Y", -0.02, 2.65, -2.28], ["Y", 3.0, 0.05, 2.66], ["Y", 0.05, 2.66, 3.0], ["Y", -3.0, -0.05, -2.66], ["Y", 2.66, 3.0, 0.05]], "+1, not settled": [["O", 0.88, -1.36, -1.29], ["O", -0.88, 1.36, 1.29], ["O", -1.36, -1.31, 0.9], ["O", 1.36, 1.3, -0.9], ["O", -1.29, 0.91, -1.38], ["O", 1.29, -0.91, 1.38], ["Y", 2.27, 0.03, -2.63], ["Y", -2.27, -0.03, 2.63], ["Y", -2.63, 2.26, 0.01], ["Y", 2.63, -2.26, -0.01], ["Y", -0.02, 2.64, -2.28], ["Y", 0.02, -2.64, 2.28], ["Y", 2.99, 0.03, 2.64], ["Y", -2.99, -0.03, -2.64], ["Y", 2.65, 2.99, 0.04], ["Y", -2.65, -2.99, -0.03]], "0, not settled": [["O", -0.95, 1.41, 1.32], ["O", 1.41, 1.32, -0.95], ["O", 0.95, -1.41, -1.32], ["O", 1.32, -0.95, 1.41], ["O", -1.33, 0.95, -1.41], ["O", -1.41, -1.33, 0.95], ["Y", 2.25, 0.02, -2.61], ["Y", -0.02, 2.61, -2.26], ["Y", -2.26, -0.02, 2.61], ["Y", -2.62, 2.26, 0.02], ["Y", 2.61, -2.26, -0.02], ["Y", 0.01, -2.62, 2.26], ["Y", 2.63, 2.97, 0.03], ["Y", 2.97, 0.02, 2.63], ["Y", 0.03, 2.63, 2.97], ["Y", -2.63, -2.97, -0.03]], "-3, not settled": [["O", -1.58, 0.42, 1.16], ["O", 1.34, 0.15, -1.49], ["Y", 2.19, 1.79, -0.21], ["O", -1.99, 0.11, -2.18], ["Y", -0.36, 1.43, -2.6], ["Y", -0.3, 1.43, 2.65], ["O", 1.13, -2.48, 1.4], ["O", 0.64, 2.81, 1.17], ["Y", -3.0, 1.08, -0.42], ["O", -2.12, -2.73, 0.94], ["O", 0.88, -2.93, -1.86], ["O", 3.5, 0.21, 0.73], ["Y", 2.55, -1.16, 2.27], ["O", -1.93, 2.81, -1.36], ["O", 1.01, 3.1, -1.78], ["O", 1.01, -0.15, 3.58]], "-4, not settled": [["O", -1.6, 0.22, 1.28], ["O", 1.46, 0.06, -1.51], ["Y", 2.2, 1.65, -0.16], ["Y", -0.27, 1.3, -2.52], ["O", -1.92, -0.03, -2.16], ["Y", -0.24, 1.28, 2.63], ["Y", -2.87, 0.94, -0.36], ["O", 0.71, 2.74, 1.25], ["O", 1.18, -2.62, 1.46], ["O", -1.91, 2.71, -1.34], ["O", 3.55, 0.08, 0.77], ["O", 1.07, 3.02, -1.74], ["O", -2.08, -2.88, 1.0], ["Y", 2.59, -1.28, 2.31], ["O", 0.95, -3.08, -1.84], ["O", 1.07, -0.29, 3.62]]}}}, "notes": {"on all the methods": ["Charges from +4 to −4 were calculated, in a supercell of 80 atoms whose images lie 10.6 Å apart. There, at one mean-value k-point, away from Γ, VASP relaxed 153 defect structures with PBEsol, and then, with r²SCAN, the best at each charge that the defect held. A relaxation stops, often at its first step in the second functional, once it is predicted to gain under 4 meV more in the first or 8 meV in the second (16 after its first step), and that gain is counted. One that runs out of steps may have up to 50 meV left. The size correction (after Kumagai and Oba) uses a static permittivity of 12.8. Of the structures in PBEsol, 48 began from random distortions on the reported site, at charges of +3, +2, +1, 0, −1, −2, −3 and −4. Where PBEsol left other forms near the best there, the lowest few were relaxed in r²SCAN too. Last, twelve in PBEsol began from the best structure of a nearby charge. That stage found no clearly lower state that is counted. Each of two sites of Y had its own search through the charges. The numbers here are for the site Y1, on which the defect costs least in r²SCAN, to within 0.1 eV, in mid-gap.", "The levels on the other site are only for information, and are from r²SCAN's energies in the first supercell, counted from HSE06's valence-band top. On Y2 it costs 0.72 eV more in mid-gap, and has (+4/+3) at 0.17 eV; (+3/+2) at 1.18 eV; (+2/+1) at 1.88 eV; (+1/0) at 2.91 eV; (0/−1) at 3.43 eV; (−1/−2) at 4.03 eV; (−2/−3) at 4.69 eV; (−3/−4) at 4.80 eV.", "An electron that might trap itself beside it wasn't sought.", "Only the nearest neighbours are listed, so longer bonds may be left out.", "An element's sites are numbered in the order in which the structure lists them.", "Every value leaves out spin–orbit coupling, which in r²SCAN hardly changes the host's gap. It is strong in the 5d shell of Ir, so any level or spin that involves that shell is less sure.", "The host was relaxed with its symmetry kept. On a coarser k-mesh that both codes took, VASP's gap with the supercell's PAW files differs from our DFT code's in HSE06 by −0.007 eV (−0.1%), and in DD-RSH-CAM by −0.018 eV (−0.3%).", "DD-RSH-CAM's share of exact exchange comes from the electronic permittivity in r²SCAN, and wasn't made self-consistent. Fitted to the screening in the random-phase approximation on r²SCAN's bands, its inverse range is 1.37 Å⁻¹.", "The search can still miss a lower structure. In 91 settled defects of a random sample, twelve further random starting structures at each charge that they held lowered the least energy at some Fermi level by over 0.1 eV in 11, in r²SCAN's first supercell. The median of those falls was 0.4 eV (17% of the gap), and the largest 1.9 eV. Counting unstable charges too, 27 of 424 states fell by over 0.1 eV. This record's values include no such further random structures.", "To scale any error here, 0.1 eV is 1.8% of this crystal's gap in HSE06. The tests and other runs of ours that the methods' notes cite mostly used earlier builds of the programs."], "on r²SCAN": ["Aligned by the mean electrostatic potential, HSE06's valence-band top lies 0.74 eV below r²SCAN's, and its conduction-band bottom 0.24 eV above r²SCAN's, whose gap is 4.67 eV with the supercell's settings. Unless it is said below, a deep level stays put while those edges move, so its depth changes by that edge's shift.", "With r²SCAN, VASP also relaxed the states that are stable or nearly so in a larger supercell, of 160 atoms whose images lie 15.0 Å apart, and corrected them likewise. That changed their energies by +0.03 eV at +3, −0.01 eV at +2, −0.03 eV at +1, +0.01 eV at 0, 0.00 eV at −1, −0.06 eV at −2, −0.09 eV at −3 and −0.06 eV at −4. The results include those changes, while the structures and the relaxation that follows a capture are the first cell's. Any other charge takes the change of the nearest one that was repeated. Counting from the valence-band top, the first cell alone gave (+3/+2) at 1.07 eV; (+2/+1) at 1.85 eV; (+1/0) at 2.57 eV; (0/−3) at 4.43 eV; (−3/−4) at 5.10 eV. Not all of that is settled.", "At a charge of 0, it has 6 O at 2.15 Å, where Y had 6 O at 2.28 Å. At a charge of +1, with one unpaired electron and 75% of the atoms' spin on one Ir, it has 6 O at 2.07 to 2.10 Å, where Y had 6 O at 2.28 Å. At a charge of +2, with two unpaired electrons and 67% of the atoms' spin on one Ir, it has 6 O at 2.03 Å, where Y had 6 O at 2.28 Å. At a charge of +3, with three unpaired electrons and 58% of the atoms' spin on one Ir, it has 6 O at 1.97 Å, where Y had 6 O at 2.28 Å.", "At a charge of −2 it or the atoms near it can rearrange, but the best such structure that was found misses being stable by 0.29 eV where it comes nearest: it has 4 O at 2.17 to 2.20 Å, where Y had 6 O at 2.28 Å (of which 2 O are now 3.01 to 3.32 Å away), and one O atom has moved 1.2 Å away from the defect's site.", "At a charge of +1 the defect can capture an electron from the conduction-band bottom, which frees 3.05 eV. The atoms then move, by 1.1 amu^½ Å in mass-weighted distance, and give 0.85 eV to phonons, so the emission peaks at 2.21 eV. Of that relaxation, 0.34 eV is the correction for the cell's size, mostly for the ions' polarisation beyond it. The motion and its forces are only those within the cell. By the forces that set off that motion, the phonons' mean energy is 68 meV, and so the Huang–Rhys factor is 12. That makes the band 0.57 eV wide at half its height in the cold, and 0.61 eV at 300 K. The two states' parabolas cross 1.4 eV up, which is the classical barrier to capture without light. Any error in HSE06's gap passes into these energies. Stiff modes rule the phonons' mean energy, so the Huang–Rhys factor is a lower bound. This isn't the light of a transition within Ir's own d or f shells, which wasn't calculated. The electron is taken from its band's edge, though by this method it first traps itself in this crystal, by perhaps 0.41 eV, which would lower the zero-phonon line by as much. In our tests of an earlier version of this method in GaN, emission peaks were 0.15 to 0.9 eV too low, or 4 to 26% of its gap.", "Where Ir has a partly filled d or f shell, its levels are less sure, since r²SCAN misplaces such a shell.", "The closed shell at a charge of −2 came out unstable beside a stable open one, from whose structure it may not have been started. So a lower form or spin of it may have been missed, and its energy and levels aren't settled.", "These numbers aren't settled, and are only for information. The charges that came out stable are +3, +2, +1, 0, −3 and −4. With the Fermi level at the valence-band top, the formation energy came out at 10.73 eV at a charge of −2. Counted from the valence-band top, the runs put the level (0/−3) at 4.40 eV.", "O₂ is taken as no richer than at 1000 K and 1 bar, and all else is at 0 K. With the Fermi level less than 1.39 eV above the valence-band top, or less than 0.71 eV below the conduction-band bottom, its energy is below zero, so it would form until it had pushed the Fermi level back.", "The size correction reaches 2.2 eV in the first supercell, so the energy at a charge of −4 is less sure. By this method, the last electron at a charge of −4 is bound hardly more deeply, if at all, than one that traps itself in the perfect crystal, which gains perhaps 0.41 eV with its self-interaction avoided. So it may belong or pass to the host, and that charge may not be stable. Its structure at a charge of −4 isn't described here, and may differ by bonds that are broken or made. HSE06 often makes so wide a gap too narrow, by a few tenths of an eV or, in the widest, by over 2 eV, so levels may lie further from one edge or both than is given, and one just inside the true gap may be missed. The edges' error also passes into the formation energies of charged states, and of those with a shallow or localised carrier.", "The chemical potentials rest on energies at 0 K in r²SCAN, by our DFT code, of the elements, the host and any competing phases, each relaxed within its symmetry and searched for lower magnetic states in small cells. Those phases were picked from lists of known and predicted crystals by earlier calculations and learned potentials' estimates, so one may have been missed. Unmeasured cells that seem to be only the host with a little of the guest weren't counted."], "on HSE06": ["Our DFT code then relaxed the perfect cell and eight of the defect's structures in HSE06, on the same lattice. The perfect cell's atoms hardly moved. The valence-band top and the gap of 5.65 eV are HSE06's by our DFT code for the crystal's own cell, whose atoms were relaxed likewise, but on a k-mesh and with its symmetry kept. That hardly changed the gap.", "The study in r²SCAN has these doubts. The closed shell at a charge of −2 came out unstable beside a stable open one, from whose structure it may not have been started. So a lower form or spin of it may have been missed, and its energy and levels aren't settled. The hybrid started only from its structures, so a level beside a charge of −2 isn't settled here either.", "At each structure's end our DFT code searched for a lower electronic state, with the net spin free. The atoms were held in that search, so it can miss a state that is lower only once they have moved. For the states that count it found none more than 0.03 eV lower.", "With r²SCAN, VASP also relaxed the states that are stable or nearly so in a larger supercell, of 160 atoms whose images lie 15.0 Å apart, and corrected them likewise. That changed their energies by +0.03 eV at +3, −0.01 eV at +2, −0.03 eV at +1, +0.01 eV at 0, 0.00 eV at −1, −0.06 eV at −2, −0.09 eV at −3 and −0.06 eV at −4. HSE06 wasn't run in that cell, and its energies at those charges are given the same changes. Any other charge takes the change of the nearest one that was repeated.", "As the Fermi level rises through the gap, the defect's charge seems to go from +3 to +2, then +1, then 0, then −3, then −4. (+3/+2) lies 0.82 eV above the valence-band top and 4.84 eV below the conduction-band bottom. (+2/+1) lies 1.64 eV above the valence-band top and 4.01 eV below the conduction-band bottom. (+1/0) lies 2.58 eV above the valence-band top and 3.08 eV below the conduction-band bottom. (0/−3) isn't settled, and came out 4.42 eV above the valence-band top and 1.23 eV below the conduction-band bottom. It takes more than one electron at once (negative U), and there the charge −1 lies 0.11 eV higher and −2 lies 0.40 eV higher. (−3/−4) lies 5.22 eV above the valence-band top and 0.44 eV below the conduction-band bottom.", "Counting from the valence-band top, the study from r²SCAN's energies, in the same gap, has (+3/+2) at 1.03 eV; (+2/+1) at 1.83 eV; (+1/0) at 2.60 eV; (0/−3) at 4.40 eV; (−3/−4) at 5.13 eV. Not all of that study's levels are settled.", "At a charge of 0, it has 6 O at 2.15 Å, where Y had 6 O at 2.28 Å. At a charge of +1, with one unpaired electron and 73% of the atoms' spin on one Ir, it has 6 O at 2.04 to 2.11 Å, where Y had 6 O at 2.28 Å. At a charge of +2, with two unpaired electrons and 66% of the atoms' spin on one Ir, it has 6 O at 2.00 Å, where Y had 6 O at 2.28 Å. At a charge of +3, with three unpaired electrons and 57% of the atoms' spin on one Ir, it has 6 O at 1.94 Å, where Y had 6 O at 2.28 Å.", "At a charge of −2 it can rearrange, but the best such structure that was found misses being stable by 0.40 eV where it comes nearest: it has 4 O at 2.17 to 2.20 Å, where Y had 6 O at 2.28 Å (of which 2 O are now 2.99 to 3.33 Å away), and one O atom has moved 1.2 Å away from the defect's site.", "The defect's own relaxation in HSE06 gained 0.07 eV at +3, 0.06 eV at +2, 0.05 eV at +1, 0.00 eV at 0, 0.00 eV at −1, 0.01 eV at −2, 0.02 eV at −3 and 0.02 eV at −4.", "At a charge of +1 the defect can capture an electron from the conduction-band bottom, which frees 3.08 eV. The atoms then move, by 1.3 amu^½ Å in mass-weighted distance, and give 0.99 eV to phonons, so the emission peaks at 2.08 eV. Of that relaxation, 0.35 eV is the correction for the cell's size, mostly for the ions' polarisation beyond it. The motion and its forces are only those within the cell. By the forces that set off that motion, the phonons' mean energy is 70 meV, and so the Huang–Rhys factor is 14. That makes the band 0.62 eV wide at half its height in the cold, and 0.66 eV at 300 K. The two states' parabolas cross 1.1 eV up, which is the classical barrier to capture without light. Any error in HSE06's gap passes into these energies. Stiff modes rule the phonons' mean energy, so the Huang–Rhys factor is a lower bound. This isn't the light of a transition within Ir's own d or f shells, which wasn't calculated. This hybrid's light, as it's calculated here, wasn't checked against measurement.", "Where Ir has a partly filled d or f shell, its levels are less sure, since its starting structures and spins come from semilocal functionals, and a hybrid too can misplace such a shell.", "In the study in r²SCAN, the last electron at a charge of −4 is bound hardly more deeply, if at all, than one that traps itself in the perfect crystal, which gains perhaps 0.41 eV with its self-interaction avoided. So it may belong or pass to the host, and that charge may not be stable. HSE06 often makes so wide a gap too narrow, by a few tenths of an eV or, in the widest, by over 2 eV, so levels may lie further from one edge or both than is given, and one just inside the true gap may be missed."], "on DD-RSH-CAM": ["Our DFT code then relaxed the perfect cell and nine of the defect's structures in DD-RSH-CAM, on the same lattice. The perfect cell's atoms moved by up to 0.01 Å, which gained 0.03 eV, and the defect's structures were given the same moves beforehand. The valence-band top and the gap of 7.08 eV are DD-RSH-CAM's by our DFT code for the crystal's own cell, whose atoms were relaxed likewise, but on a k-mesh and with its symmetry kept. That hardly changed the gap. DD-RSH-CAM's share of exact exchange falls from 100% at short range to 27% at long range, which is the inverse of the crystal's electronic permittivity, and is half way between at 0.3 Å.", "The study in r²SCAN has these doubts. The closed shell at a charge of −2 came out unstable beside a stable open one, from whose structure it may not have been started. So a lower form or spin of it may have been missed, and its energy and levels aren't settled. The hybrid started only from its structures and what those became in the other hybrid, so a level beside a charge of −2 isn't settled here either.", "At each structure's end our DFT code searched for a lower electronic state, with the net spin free. The atoms were held in that search, so it can miss a state that is lower only once they have moved. For the states that count it found none more than 0.03 eV lower.", "At a charge of −2 the defect was also relaxed from the structure and spin that it has in HSE06, which gave no clearly lower state that it holds tightly.", "With r²SCAN, VASP also relaxed the states that are stable or nearly so in a larger supercell, of 160 atoms whose images lie 15.0 Å apart, and corrected them likewise. That changed their energies by +0.03 eV at +3, −0.01 eV at +2, −0.03 eV at +1, +0.01 eV at 0, 0.00 eV at −1, −0.06 eV at −2, −0.09 eV at −3 and −0.06 eV at −4. DD-RSH-CAM wasn't run in that cell, and its energies at those charges are given the same changes. Any other charge takes the change of the nearest one that was repeated.", "As the Fermi level rises through the gap, the defect's charge seems to go from +3 to +2, then +1, then 0, then −1, then −3, then −4. (+3/+2) lies 1.56 eV above the valence-band top and 5.52 eV below the conduction-band bottom. (+2/+1) lies 2.47 eV above the valence-band top and 4.61 eV below the conduction-band bottom. (+1/0) lies 3.44 eV above the valence-band top and 3.64 eV below the conduction-band bottom. (0/−1) lies 5.38 eV above the valence-band top and 1.70 eV below the conduction-band bottom. (−1/−3) isn't settled, and came out 5.44 eV above the valence-band top and 1.64 eV below the conduction-band bottom. It takes more than one electron at once (negative U), and there the charge −2 lies 0.50 eV higher. (−3/−4) lies 6.45 eV above the valence-band top and 0.63 eV below the conduction-band bottom.", "Counting from the valence-band top, the study from r²SCAN's energies, in HSE06's gap of 5.7 eV, has (+3/+2) at 1.03 eV; (+2/+1) at 1.83 eV; (+1/0) at 2.60 eV; (0/−3) at 4.40 eV; (−3/−4) at 5.13 eV. That puts (+3/+2) 4.62 eV, (+2/+1) 3.83 eV, (+1/0) 3.05 eV, (0/−3) 1.26 eV and (−3/−4) 0.52 eV below HSE06's conduction-band bottom. Not all of that study's levels are settled.", "At a charge of 0, it has 6 O at 2.14 Å, where Y had 6 O at 2.28 Å. At a charge of +1, with one unpaired electron and 76% of the atoms' spin on one Ir, it has 6 O at 2.03 to 2.12 Å, where Y had 6 O at 2.28 Å. At a charge of −1, with one unpaired electron and 81% of the atoms' spin on one Ir, it has 6 O at 2.18 to 2.62 Å, where Y had 6 O at 2.28 Å. At a charge of +3, with three unpaired electrons and 62% of the atoms' spin on one Ir, it has 6 O at 1.93 Å, where Y had 6 O at 2.28 Å.", "At a charge of −2 it can rearrange, but the best such structure that was found misses being stable by 0.50 eV where it comes nearest: it has 4 O at 2.19 to 2.22 Å, where Y had 6 O at 2.28 Å (of which 2 O are now 3.07 to 3.16 Å away), and 2 O atoms have moved 0.7 to 0.9 Å away from the defect's site.", "The defect's own relaxation in DD-RSH-CAM gained 0.20 eV at +3, 0.14 eV at +2, 0.08 eV at +1, 0.01 eV at 0, 0.01 eV at −1, 0.09 eV at −2, 0.05 eV at −3 and 0.06 eV at −4.", "At a charge of +1 the defect can capture an electron from the conduction-band bottom, which frees 3.64 eV. The atoms then move, by 1.4 amu^½ Å in mass-weighted distance, and give 1.06 eV to phonons, so the emission peaks at 2.58 eV. Of that relaxation, 0.36 eV is the correction for the cell's size, mostly for the ions' polarisation beyond it. The motion and its forces are only those within the cell. By the forces that set off that motion, the phonons' mean energy is 72 meV, and so the Huang–Rhys factor is 15. That makes the band 0.65 eV wide at half its height in the cold, and 0.69 eV at 300 K. The two states' parabolas cross 1.6 eV up, which is the classical barrier to capture without light. Any error in DD-RSH-CAM's gap passes into these energies. Stiff modes rule the phonons' mean energy, so the Huang–Rhys factor is a lower bound. This isn't the light of a transition within Ir's own d or f shells, which wasn't calculated. This hybrid's light, as it's calculated here, wasn't checked against measurement.", "Where Ir has a partly filled d or f shell, its levels are less sure, since its starting structures and spins come from semilocal functionals, and a hybrid too can misplace such a shell.", "In the study in r²SCAN, the last electron at a charge of −4 is bound hardly more deeply, if at all, than one that traps itself in the perfect crystal, which gains perhaps 0.41 eV with its self-interaction avoided. So it may belong or pass to the host, and that charge may not be stable. In our tests on oxides of Zn, Cd or main-group metals, DD-RSH-CAM's gap was usually wider than the measured one, in nine of them by 0.7 eV on average. So this gap may be too wide, and levels may lie nearer one edge or both than is given."]}, "run_times": ["HSE06 single point, with a search for lower states, in our DFT code, 2 runs (80 atoms): 322 to 388 s each on 8 vCPUs (AMD EPYC).", "HSE06 relaxation, with a search for lower states, in our DFT code, 9 runs (80 atoms): 232 to 4,400 s each on 8 vCPUs (AMD EPYC, Intel Xeon).", "HSE06 band edges of the host in our DFT code (40 atoms): 54 s on 16 vCPUs (AMD EPYC).", "HSE06 relaxation of the host's own cell in our DFT code (40 atoms): 318 s on 8 vCPUs (Intel Xeon).", "HSE06 band edges of the host in our DFT code (40 atoms): 151 s on 8 vCPUs (Intel Xeon).", "DD-RSH-CAM single point, with a search for lower states, in our DFT code, 2 runs (80 atoms): 528 to 900 s each on 8 vCPUs (AMD EPYC, Intel Xeon).", "DD-RSH-CAM relaxation, with a search for lower states, in our DFT code, 10 runs (80 atoms): 414 to 6,995 s each on 8 vCPUs (AMD EPYC, Intel Xeon).", "DD-RSH-CAM band edges of the host in our DFT code (40 atoms): 93 s on 16 vCPUs (AMD EPYC).", "DD-RSH-CAM relaxation of the host's own cell in our DFT code (40 atoms): 278 s on 8 vCPUs (AMD EPYC).", "DD-RSH-CAM band edges of the host in our DFT code (40 atoms): 675 s on 8 vCPUs (Intel Xeon).", "HSE06 single point of a reference in our DFT code, 2 runs (1 to 2 atoms): 20 to 32 s each on 8 vCPUs (AMD EPYC).", "r²SCAN single point, with a search for lower states, in our DFT code, 7 runs (80 atoms): 51 to 568 s each on 8 vCPUs (AMD EPYC, Intel Xeon).", "r²SCAN single point of a reference in our DFT code, 2 runs (1 to 2 atoms): 5 to 7 s each on 8 vCPUs (AMD EPYC).", "G₀W₀ of the host in our DFT code (40 atoms): 29 s on 16 vCPUs (Intel Xeon).", "G₀W₀ of a doped supercell in our DFT code, 3 runs (80 atoms): 74 to 857 s each on 16 vCPUs (AMD EPYC, Intel Xeon)."]}